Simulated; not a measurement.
{"defect": "a vacancy of O", "passivant": "NH", "place": "0.8 Å into the amorphous SiO₂ from interface 1, the Si face, (0001), of 4H-SiC under SiO₂", "stack": "SiO₂ on the polar faces of 4H-SiC (model 3)", "series": ["the passivants of one O vacancy (at O261, a vacancy of O) in a stack of SiO₂ on the polar faces of 4H-SiC (model 3), by the passivant"], "model": "The clean cell has 280 atoms and is 11.1 × 11.1 Å in the plane. It repeats 15 Å of 4H-SiC and 12 Å of amorphous SiO₂, with no vacuum. In the plane the 4H-SiC has r²SCAN's lattice constant (a = 3.078 Å). The film is one small, fully bonded network of about 2.2 g/cm³, which stands in for the glass. Interface 1 has 11 Si–O bonds to the film, with one C adatom on a hollow between three Si (the H3 site). Interface 2 has six C–Si and three C–O bonds to the film. The cell is one of 48 networks that were annealed by switching bonds under a model of springs, with eight H atoms on chosen sorts of site. The learned potential PET-MAD relaxed the lowest, and r²SCAN chose among eight for a low energy, a clean gap, a small field in the channel and a usual density. The cell was aged until 47 anneals and pushes with PET-MAD proposed nothing that r²SCAN put 0.01 eV lower. r²SCAN then relaxed its atoms and its period. A real interface has many local structures, and this is only one.", "method": "Plane-wave PAW DFT in our DFT code, with waves that fade out about a cutoff of 510 eV and end at 561, the one k-point (¼, ¼, ¼) and 0.01 eV of Gaussian smearing. The meta-GGA r²SCAN and the screened hybrid HSE06 each relaxed all the atoms, at a fixed lattice. The learned potential PET-MAD, which knows no charge, relaxed 48 starts of the bare defect and 84 with the passivant, and proposed their forms. Rough neutral single points, and then the relaxed states' orbitals, suggested which charges could be stable with the Fermi level between about -1.6 and 4.7 eV on HSE06's scale below. No charge past ±4 was tried, nor past ±2 in a cell that differs from the clean one only by an O atom or an added H. r²SCAN relaxed the likeliest forms, and any that were built by rule, with the charge +2, +1, 0, −1 or −2 when bare and +4, +3, +2, +1, 0, −1 or −2 with the passivant. In each charge that the bare defect or the passivated one held, it also relaxed any new form among the lowest two that another learned potential found from those forms and 32 or more distortions. For the bare and the passivated defect that search had two rounds, whose starts and forms are counted together, repeats included. The second had more and other distortions, and handed up to twice as many forms to r²SCAN. A state of the passivated defect had counted only by a dangling bond that the defect had made further out, so its charge and those beside it then had two more rounds of the search from distortions. HSE06 relaxed the lowest of them, and further starts. Each charge's lowest state was then solved again with a free spin and a search for lower electronic states. A charge counts only if it stays at the defect, and its periodic images are removed by this study's own solution of Komsa and Pasquarello's model for layered dielectrics. The single points are only of the charges that HSE06 holds. So small a cell can't show a shallow level. A layer's band edges are calculated apart, in the same functional on a k-mesh, and lined up by the potential at its inner atoms. They are the bulk material's, and lack a thin layer's confinement, though a monolayer's are those of the lone sheet. A crystal's have r²SCAN's shift from spin–orbit coupling, which nothing else has, and a glass's lie in the tails of its bands. No energy has vibrations or temperature.", "known_errors": "Against 10 measured activation energies of H₂'s reaction with dangling bonds and of the H's loss, with zero-point terms, HSE06 was 0.35 eV off on average (16% of their size). That missed our marks, but beat predicting no change between like cases. The others' mean misses were: HISS 0.36 eV (17%), r²SCAN 0.39 eV (18%). At the Si and Ge of a channel, its barriers counted from H₂ in the gas were on average 0.33 eV too low (21%), and its energies to free an H atom 0.48 eV too high (18%). Some of the measured barriers count from H₂ dissolved in the oxide, which could move that first error by 0.1 eV (6%) either way. Those are all in Si, SiGe, SiC or SiO₂, and no other material's, passivant's or step's energy was checked. r²SCAN's anharmonic X–H stretches were on average 2.6% from 12 measured ones, some of them on free surfaces. That failed our check, as it did no better between like cases than predicting no change. Against 10 measured levels of dangling bonds at Si and SiC under SiO₂, HSE06 was 0.58 eV off on average (28% of the gap). That failed our check, as it did no better between like cases than predicting no change. On Si its +1/0 levels were on average 0.31 eV too low (28%), and its 0/−1 levels 0.13 eV too high (12%). On SiC those of a C adatom over a second-layer C, which may not be the measured centre, were 2.01 eV too high (62%). On the hollow site, which was tried afterwards, its +1/0 level was 0.43 eV too low (13%), and its 0/−1 level 0.92 eV too high (28%). Against 46 measured levels of main-group defects in bulk crystals, placed in the middle of such stacks' channels, HSE06 gave a value for 43, and was 0.13 eV off on average (7% of the gap). That missed our marks, but beat predicting no change between like cases. Against 24 measured levels of transition metals placed likewise, HSE06 was 0.18 eV off on average (13% of the gap). That passed our check. Against 9 measured levels in insulators, which are less surely assigned, HSE06 gave a value for 7, and was 0.54 eV off on average (8% of the insulator's calculated gap), mostly too low. That missed our marks, but beat predicting no change between like cases. Against 36 measured valence offsets at insulators, HSE06 was 0.73 eV off on average (36% of their size), mostly too low. That missed our marks, but beat predicting no change between like cases. HSE06's isotropic hyperfine couplings were a median of 22% from 9 measured ones. That missed our marks, but beat predicting no change between like cases. This stack's HSE06 barrier for holes from 4H-SiC into amorphous SiO₂, at its (0001) face, is 0.30 eV (11%) under the median of 4 laboratories' measurements, which span 1.1 eV. This stack's HSE06 barrier for electrons from the valence edge of 4H-SiC into amorphous SiO₂, at its (0001) face, is 1.05 eV (18%) under one laboratory's measurement. A 4×4 k-mesh moved r²SCAN's formation energies of seven defects by up to 0.03 eV (about 1%) in a stack on Si that is 12 Å wide, and a Si vacancy's by 0.18 eV (about 5%) in one of 11 Å. The search for forms had one round unless the method says two, and it can miss a lower one, above all in a glass. After one round, a harder search put some charge over 0.1 eV lower in r²SCAN in 18 of 70 random defects, by 0.55 eV on average (19% of those formation energies) and up to 1.3. After two, a third round did so in 8 of 50 others, by 0.47 eV on average (23% of those formation energies) and up to 1.0. A state with fewer than two unpaired electrons had our DFT code's light search for lower electronic states, and its standard one lowered none of 180 such states. In 139 defects, VASP's r²SCAN levels on the same structures differed by 0.02 eV on average (0.8% of the first layer's HSE06 gap). In 73 cases drawn at random, a wider search from another seed found a passivated form over 0.1 eV lower in r²SCAN for 21, by up to 3.44 eV (74% of its binding energy). In 69 cases, VASP's r²SCAN binding energy on the same structures differed by 0.03 eV on average (0.5%).", "notes": ["In HSE06's charge +2 the group has come apart, as H282 has left it.", "In HSE06's charge +1 the group has come apart, as H282 has left it.", "In HSE06's charge −1 the group has come apart, as H282 has left it.", "In HSE06's charge −2 the group has come apart, as H282 has left it.", "At a level outside the gap of 4H-SiC, one of the two charges would in time give its carrier to those bands. It stays at the defect here, since this thin cell's gap is wider or its own atoms hold it.", "Bare: The defect may have further levels in its own layer's wider gap, since a charge whose orbital lies in the bands of 4H-SiC can't be kept on it here.", "With the passivant: In HSE06 these atoms have left their sites in the clean stack, by up to 2.1 Å: in charge +2, N281 and O265. The energies and levels of such a charge include that rearrangement.", "With the passivant: In charge +2 and −1 the atoms ended in different forms in HSE06 and r²SCAN, so part of their difference is one of structure.", "With the passivant: In HSE06's charge +2, +1 and −1 the defect's rebonding has left Si176 short of a bond, about 4 Å away and 0.8 Å into the 4H-SiC from interface 1, the Si face, (0001), of 4H-SiC under SiO₂. In charge −1 an unpaired electron is centred there. A carrier on such an atom counts as staying at the defect, but the place given and the model of the images don't follow it there. ", "With the passivant: The defect may have further levels in its own layer's wider gap, since a charge whose orbital lies in the bands of 4H-SiC can't be kept on it here."], "conventions": "Edges, levels and orbitals count from each functional's own valence edge of 4H-SiC, where that layer comes nearest to the bare defect. A built-in field makes that edge vary with depth, which moves any energy that changes the charge. A binding energy is what it takes to remove the passivant, and a reaction energy is negative where passivation gives energy off. An energy at an edge or at mid-gap has the Fermi level there in 4H-SiC, and each defect in its lowest held charge. Atoms keep their numbers in the clean stack, added ones follow those, and z runs across the layers. Each near atom is at its periodic image nearest the defect, so a bond may cross the cell's edge. An IAO charge is an atom's charge in our DFT code's intrinsic atomic orbitals.", "band_edges_eV": {"HSE06": {"4H-SiC": {"valence": 0.0, "conduction": 3.13}, "amorphous SiO₂": {"valence": -2.55, "conduction": 4.92}}, "HISS": {"4H-SiC": {"valence": 0.0, "conduction": 3.67}, "amorphous SiO₂": {"valence": -2.91, "conduction": 5.63}}, "TASK": {"4H-SiC": {"valence": 0.0, "conduction": 2.96}, "amorphous SiO₂": {"valence": -2.34, "conduction": 6.15}}, "r²SCAN": {"4H-SiC": {"valence": 0.0, "conduction": 2.6}, "amorphous SiO₂": {"valence": -2.11, "conduction": 4.26}}, "G₀W₀ from HSE06, in the bulk crystal, on HSE06's scale, with no like correction to the defect's levels": {"known_error": "G₀W₀'s edges aren't shown to be better than the hybrids'. It has no vertex terms or vibrations, its gap of Si is 1.41 eV, or 26% over the 1.12 measured at room temperature, and a start from r²SCAN made seven crystals' gaps 6 to 15% narrower.", "4H-SiC": {"valence": -0.68, "conduction": 3.01}}}, "binding_energy_eV": {"against a free NH radical": {"with both in charge +2": {"HSE06": 4.98, "HISS": 5.23, "r²SCAN": 4.89}, "with both in charge +1": {"HSE06": 5.5, "HISS": 5.78, "r²SCAN": 5.65}, "with both in charge 0": {"HSE06": 5.17}, "at the valence edge": {"HSE06": 5.17, "HISS": 5.25}, "at mid-gap": {"HSE06": 5.17}, "at the conduction edge": {"HSE06": 5.17}}}, "reaction_energy_at_mid-gap_eV": {"exchanging atoms with N₂ molecules and H₂ molecules": {"HSE06": -1.7, "HISS": -2.01, "r²SCAN": -1.86}, "from NH₃, giving off H₂": {"HSE06": -0.59, "HISS": -0.79, "r²SCAN": -0.87}}, "effect on the gap of 4H-SiC": {"bare, it is neutral across the gap; with the passivant, it is neutral across the gap": ["HSE06", "TASK", "r²SCAN"], "bare, it has a deep level in the gap; with the passivant, it is neutral across the gap": ["HISS"]}, "lowest_held_charges_as_the_Fermi_level_rises_through_that_gap": {"bare": {"HSE06": ["0"], "HISS": ["+2", "0"], "TASK": ["0"], "r²SCAN": ["0"]}, "passivated": {"HSE06": ["0"], "HISS": ["0"], "TASK": ["0"], "r²SCAN": ["0"]}}, "charge_transition_levels_eV": {"bare": {"+2/+1, which are never the lowest together in HSE06": {"HSE06": 0.64, "HISS": 0.92, "TASK": 0.23, "r²SCAN": 0.16}, "+2/0": {"HSE06": -0.22, "HISS": 0.03, "TASK": -0.56, "r²SCAN": -0.62}, "+1/0, which are never the lowest together in HSE06": {"HSE06": -1.09, "HISS": -0.85, "TASK": -1.35, "r²SCAN": -1.39}}, "passivated": {"+2/+1, which are never the lowest together in HSE06": {"HSE06": 0.13, "HISS": 0.36, "TASK": -0.83, "r²SCAN": -0.6}, "+2/0": {"HSE06": -0.32, "HISS": -0.01, "TASK": -1.03, "r²SCAN": -0.83}, "+1/0, which are never the lowest together in HSE06": {"HSE06": -0.76, "HISS": -0.39, "TASK": -1.23, "r²SCAN": -1.06}, "0/−1, which are never the lowest together in HSE06": {"HSE06": 3.55, "HISS": 3.98, "TASK": 3.22, "r²SCAN": 3.04}, "0/−2": {"HSE06": 3.46, "HISS": 3.91, "TASK": 3.0, "r²SCAN": 2.97}, "−1/−2, which are never the lowest together in HSE06": {"HSE06": 3.36, "HISS": 3.83, "TASK": 2.78, "r²SCAN": 2.91}}}, "agreement_of_the_functionals": {"spread_of_the_binding_energy_at_mid-gap": "0.15 eV, or 3% of HSE06's binding energy", "all_give_the_reaction_with_the_elements_one_sign": true}, "bare_at_mid-gap_in_HSE06": [{"charge": "0", "net_spin_moment_mu_B": 0, "atoms": [{"atom": "Si194", "bonds_angstrom": {"O265": 1.617, "O248": 1.638, "O253": 1.684, "Si166": 2.355}, "bond_angles_degrees": [93.6, 102.0, 112.8, 114.2, 114.4, 120.5], "iao_charge": 1.42, "iao_charge_in_the_clean_stack": 1.81}, {"atom": "Si166", "bonds_angstrom": {"C152": 1.891, "C159": 1.894, "C151": 1.927, "Si194": 2.355}, "bond_angles_degrees": [91.5, 108.2, 109.3, 110.3, 111.8, 123.3], "iao_charge": 0.67, "iao_charge_in_the_clean_stack": 1.26}], "distances_across_the_defect_angstrom": {"Si194–Si166": 2.36}, "new_bonds_angstrom": {"Si166–Si194": 2.36}, "largest_move_of_a_host_atom_angstrom": {"within 5 Å": 0.53, "beyond": 0.15}, "included_correction_for_periodic_images_eV": 0.0}], "passivated_in_HSE06": [{"charge": "+2", "net_spin_moment_mu_B": 0, "atoms": [{"atom": "N281", "bonds_angstrom": {"C152": 1.503, "Si178": 1.678, "Si194": 1.708}, "bond_angles_degrees": [108.5, 116.5, 129.4], "iao_charge": -0.87}, {"atom": "H282", "bonds_angstrom": {"C181": 1.079}, "iao_charge": 0.21}, {"atom": "C152", "bonds_angstrom": {"N281": 1.503, "Si166": 1.827, "Si168": 1.881, "Si137": 1.923}, "bond_angles_degrees": [84.8, 99.0, 109.0, 112.7, 118.6, 131.1], "iao_charge": -0.74, "iao_charge_in_the_clean_stack": -1.11}, {"atom": "Si178", "bonds_angstrom": {"O271": 1.651, "N281": 1.678, "C160": 1.841, "C153": 1.857}, "bond_angles_degrees": [101.8, 104.4, 107.4, 112.3, 114.7, 115.1], "iao_charge": 1.4, "iao_charge_in_the_clean_stack": 1.28}, {"atom": "Si176", "bonds_angstrom": {"C158": 1.777, "C160": 1.786, "C163": 1.792}, "bond_angles_degrees": [115.0, 115.5, 123.3], "iao_charge": 1.23, "iao_charge_in_the_clean_stack": 1.03}, {"atom": "C181", "bonds_angstrom": {"H282": 1.079, "H182": 1.094, "Si170": 1.936, "Si175": 1.96}, "bond_angles_degrees": [84.6, 106.7, 112.7, 117.0, 117.0, 118.0], "iao_charge": -0.81, "iao_charge_in_the_clean_stack": -0.82}], "new_bonds_angstrom": {"C152–N281": 1.5, "Si166–O265": 1.97, "Si178–N281": 1.68, "C181–H282": 1.08, "Si194–N281": 1.71}, "broken_bonds_angstrom": {"C152–Si178": 2.71, "Si176–C181": 2.99}, "largest_move_of_a_host_atom_angstrom": {"within 5 Å": 1.77, "beyond": 1.04}, "included_correction_for_periodic_images_eV": 0.42}, {"charge": "+1", "net_spin_moment_mu_B": 1, "atoms": [{"atom": "N281", "bonds_angstrom": {"Si194": 1.695, "Si166": 1.699}, "bond_angles_degrees": [124.4], "iao_charge": -0.8}, {"atom": "H282", "bonds_angstrom": {"C181": 1.081}, "iao_charge": 0.21}, {"atom": "Si176", "bonds_angstrom": {"C160": 1.794, "C163": 1.796, "C158": 1.798}, "bond_angles_degrees": [115.7, 117.3, 119.8], "iao_charge": 1.22, "iao_charge_in_the_clean_stack": 1.03}, {"atom": "C181", "bonds_angstrom": {"H282": 1.081, "H182": 1.098, "Si170": 1.951, "Si175": 1.967}, "bond_angles_degrees": [85.2, 106.1, 114.6, 116.4, 116.8, 117.2], "iao_charge": -0.81, "iao_charge_in_the_clean_stack": -0.82}], "new_bonds_angstrom": {"Si166–N281": 1.7, "C181–H282": 1.08, "Si194–N281": 1.7}, "broken_bonds_angstrom": {"Si176–C181": 2.95}, "largest_move_of_a_host_atom_angstrom": {"within 5 Å": 0.63, "beyond": 0.19}, "hirshfeld_spins": {"N281": 0.7}, "hyperfine_couplings_MHz": [{"atom": "N281", "isotope": "N-14", "isotropic": 22.6, "principal_values": [-15.8, -14.8, 98.3]}, {"atom": "Si166", "isotope": "Si-29", "isotropic": 38.0, "principal_values": [34.8, 38.0, 41.2]}, {"atom": "C152", "isotope": "C-13", "isotropic": 22.1, "principal_values": [15.1, 15.3, 35.9]}, {"atom": "Si194", "isotope": "Si-29", "isotropic": 32.3, "principal_values": [30.8, 32.7, 33.4]}], "localised_orbitals": [{"eV": 1.21, "spin": "down", "filling": 0.0, "share_on_the_near_atoms": 0.91, "largest_shares": {"N281": 0.65}}], "included_correction_for_periodic_images_eV": 0.06}, {"charge": "0", "net_spin_moment_mu_B": 0, "atoms": [{"atom": "N281", "bonds_angstrom": {"H282": 1.011, "Si194": 1.682, "Si166": 1.689}, "bond_angles_degrees": [115.1, 118.0, 123.9], "iao_charge": -1.06}, {"atom": "H282", "bonds_angstrom": {"N281": 1.011}, "iao_charge": 0.32}], "new_bonds_angstrom": {"Si166–N281": 1.69, "Si194–N281": 1.68, "N281–H282": 1.01}, "largest_move_of_a_host_atom_angstrom": {"within 5 Å": 0.18, "beyond": 0.07}, "included_correction_for_periodic_images_eV": 0.0, "near_atoms_angstrom": {"N281": [0.31, 0.33, -0.22], "H282": [-0.31, -0.33, 0.22], "Si194": [1.37, 1.12, 0.83], "Si166": [0.55, 0.22, -1.89], "O265": [2.07, -0.09, 1.63], "C159": [-1.17, -0.29, -2.41], "O221": [-1.87, -1.95, -0.12], "O248": [0.45, 1.96, 1.86], "O233": [1.77, -2.39, -0.02], "Si180": [-1.57, -2.01, -1.77], "O253": [2.39, 2.06, -0.08], "Si198": [2.73, -1.38, 0.86], "C151": [1.93, -0.98, -2.42], "C152": [1.03, 1.94, -2.44], "Si175": [-2.49, 1.07, -1.89], "O271": [-0.57, 3.26, -0.2], "O277": [-2.84, -0.4, 1.73], "Si203": [-3.23, -1.57, 0.71], "Si178": [-0.26, 3.18, -1.83]}}, {"charge": "−1", "net_spin_moment_mu_B": 1, "atoms": [{"atom": "N281", "bonds_angstrom": {"Si194": 1.685, "Si166": 1.694, "Si198": 1.928}, "bond_angles_degrees": [87.2, 124.4, 127.0], "iao_charge": -1.15}, {"atom": "H282", "bonds_angstrom": {"C181": 1.079}, "iao_charge": 0.2}, {"atom": "Si176", "bonds_angstrom": {"C163": 1.865, "C160": 1.871, "C158": 1.879}, "bond_angles_degrees": [107.8, 110.7, 112.7], "iao_charge": 0.79, "iao_charge_in_the_clean_stack": 1.03}, {"atom": "C181", "bonds_angstrom": {"H282": 1.079, "H182": 1.09, "Si170": 1.948, "Si175": 1.97}, "bond_angles_degrees": [85.7, 107.5, 110.2, 113.9, 119.0, 119.4], "iao_charge": -0.82, "iao_charge_in_the_clean_stack": -0.82}], "new_bonds_angstrom": {"Si166–N281": 1.69, "C181–H282": 1.08, "Si194–N281": 1.68, "Si198–N281": 1.93}, "broken_bonds_angstrom": {"Si176–C181": 2.86}, "largest_move_of_a_host_atom_angstrom": {"within 5 Å": 0.71, "beyond": 0.21}, "hirshfeld_spins": {"Si176": 0.55}, "hyperfine_couplings_MHz": [{"atom": "Si176", "isotope": "Si-29", "isotropic": -666.1, "principal_values": [-811.8, -593.8, -592.6]}, {"atom": "C163", "isotope": "C-13", "isotropic": 27.0, "principal_values": [21.5, 21.9, 37.7]}, {"atom": "H182", "isotope": "H-1", "isotropic": 8.0, "principal_values": [-1.2, 4.1, 21.0]}, {"atom": "C158", "isotope": "C-13", "isotropic": 12.6, "principal_values": [8.4, 8.6, 20.7]}], "localised_orbitals": [{"eV": -0.11, "spin": "up", "filling": 1.0, "share_on_the_near_atoms": 0.57, "largest_shares": {"N281": 0.34, "C159": 0.06}}, {"eV": -0.11, "spin": "down", "filling": 1.0, "share_on_the_near_atoms": 0.57, "largest_shares": {"N281": 0.34, "C159": 0.06}}, {"eV": 1.6, "spin": "up", "filling": 1.0, "share_on_the_near_atoms": 0.76, "largest_shares": {"Si176": 0.46, "C163": 0.08, "H182": 0.07}}], "included_correction_for_periodic_images_eV": 0.14}, {"charge": "−2", "net_spin_moment_mu_B": 0, "atoms": [{"atom": "N281", "bonds_angstrom": {"Si194": 1.679, "Si166": 1.697, "Si198": 1.921}, "bond_angles_degrees": [87.3, 124.2, 127.6], "iao_charge": -1.15}, {"atom": "H282", "bonds_angstrom": {"Si175": 1.471}, "iao_charge": -0.12}, {"atom": "Si175", "bonds_angstrom": {"H282": 1.471, "C160": 1.885, "C157": 1.895, "C159": 1.963}, "bond_angles_degrees": [95.3, 105.1, 107.1, 109.1, 116.7, 120.9], "iao_charge": 0.93, "iao_charge_in_the_clean_stack": 1.03}, {"atom": "C181", "bonds_angstrom": {"H182": 1.077, "Si176": 1.841, "Si170": 1.843}, "bond_angles_degrees": [90.2, 133.8, 133.9], "iao_charge": -0.98, "iao_charge_in_the_clean_stack": -0.82}], "new_bonds_angstrom": {"Si166–N281": 1.7, "Si175–H282": 1.47, "Si194–N281": 1.68, "Si198–N281": 1.92}, "broken_bonds_angstrom": {"Si175–C181": 2.54}, "largest_move_of_a_host_atom_angstrom": {"within 5 Å": 0.64, "beyond": 0.25}, "localised_orbitals": [{"eV": 0.41, "spin": "both", "filling": 1.0, "share_on_the_near_atoms": 0.46, "largest_shares": {"N281": 0.22, "C159": 0.05, "C158": 0.04, "C151": 0.03}}, {"eV": 2.35, "spin": "both", "filling": 1.0, "share_on_the_near_atoms": 0.67, "largest_shares": {"C181": 0.47}}], "included_correction_for_periodic_images_eV": 0.5}], "hydrogen's_vibrations_in_r²SCAN": {"charge": "0", "stretches_with_only_that_bond's_atoms_moving_per_cm": [{"bond": "N281–H282", "length_angstrom": 1.013, "with_H": {"harmonic": 3521, "anharmonic_fundamental": 3370}, "with_D": {"harmonic": 2573, "anharmonic_fundamental": 2492}}]}, "higher_forms_with_the_passivant": {"charge +2": {"HSE06": [{"eV_higher": 0.26, "net_spin_moment_mu_B": 0, "new_bonds_angstrom": {"C152–N281": 1.59, "Si166–N281": 1.64, "C181–H282": 1.1, "Si194–N281": 1.73}, "broken_bonds_angstrom": {"Si175–C181": 2.86}}], "r²SCAN": [{"eV_higher": 0.12, "net_spin_moment_mu_B": 0, "new_bonds_angstrom": {"C152–N281": 1.63, "Si166–N281": 1.64, "C181–H282": 1.11, "Si194–N281": 1.73}, "broken_bonds_angstrom": {"Si175–C181": 2.87}}]}, "charge +1": {"r²SCAN": [{"eV_higher": 0.16, "net_spin_moment_mu_B": 1, "new_bonds_angstrom": {"Si166–N281": 1.69, "C181–H282": 1.1, "Si194–N281": 1.7}, "broken_bonds_angstrom": {"Si175–C181": 2.87}}, {"eV_higher": 1.49, "net_spin_moment_mu_B": 1, "new_bonds_angstrom": {"C152–N281": 1.61, "Si166–N281": 1.64, "C181–H282": 1.09, "Si194–N281": 1.72}, "broken_bonds_angstrom": {"Si175–C181": 2.8}}, {"eV_higher": 1.6, "net_spin_moment_mu_B": 1, "new_bonds_angstrom": {"C152–N281": 1.58, "Si166–N281": 1.93, "Si178–N281": 1.77, "C181–H282": 1.08, "Si194–N281": 1.78}, "broken_bonds_angstrom": {"C152–Si178": 2.58, "Si176–C181": 2.88}}]}, "charge 0": {"r²SCAN": [{"eV_higher": 1.4, "net_spin_moment_mu_B": 0, "new_bonds_angstrom": {"Si166–N281": 1.62, "C181–H282": 1.08, "Si194–N281": 1.63}, "broken_bonds_angstrom": {"Si176–C181": 2.95}}, {"eV_higher": 1.44, "net_spin_moment_mu_B": 0, "new_bonds_angstrom": {"Si166–N281": 1.64, "C181–H282": 1.1, "Si194–N281": 1.64}, "broken_bonds_angstrom": {"Si175–C181": 2.87}}, {"eV_higher": 1.49, "net_spin_moment_mu_B": 0, "new_bonds_angstrom": {"Si166–N281": 1.62, "C181–H282": 1.08, "Si194–N281": 1.63}, "broken_bonds_angstrom": {"Si170–C181": 2.92}}]}, "charge −1": {"HSE06": [{"eV_higher": 0.2, "net_spin_moment_mu_B": 1, "new_bonds_angstrom": {"Si166–N281": 1.62, "C181–H282": 1.08, "Si194–N281": 1.62}, "broken_bonds_angstrom": {"Si170–C181": 2.84}}, {"eV_higher": 0.37, "net_spin_moment_mu_B": 1, "new_bonds_angstrom": {"Si166–N281": 1.62, "Si176–H182": 1.47, "C181–H282": 1.08, "Si194–N281": 1.62}, "broken_bonds_angstrom": {"Si176–C181": 2.82, "C181–H182": 2.55}}], "r²SCAN": [{"eV_higher": 0.03, "net_spin_moment_mu_B": 1, "new_bonds_angstrom": {"Si166–N281": 1.7, "C181–H282": 1.08, "Si194–N281": 1.69, "Si198–N281": 1.94}, "broken_bonds_angstrom": {"Si176–C181": 2.86}}, {"eV_higher": 0.15, "net_spin_moment_mu_B": 1, "new_bonds_angstrom": {"Si166–N281": 1.62, "C181–H282": 1.08, "Si194–N281": 1.63}, "broken_bonds_angstrom": {"Si170–C181": 2.85}}, {"eV_higher": 0.26, "net_spin_moment_mu_B": 1, "new_bonds_angstrom": {"Si166–N281": 1.63, "Si176–H182": 1.48, "C181–H282": 1.08, "Si194–N281": 1.63}, "broken_bonds_angstrom": {"Si176–C181": 2.82, "C181–H182": 2.55}}, {"eV_higher": 0.48, "net_spin_moment_mu_B": 1, "new_bonds_angstrom": {"Si166–N281": 1.62, "Si175–H282": 1.47, "Si194–N281": 1.62}, "broken_bonds_angstrom": {"Si175–C181": 2.79}}]}, "charge −2": {"HSE06": [{"eV_higher": 0.12, "net_spin_moment_mu_B": 0, "new_bonds_angstrom": {"Si166–N281": 1.62, "Si170–H182": 1.47, "C181–H282": 1.08, "Si194–N281": 1.62}, "broken_bonds_angstrom": {"Si170–C181": 2.62, "C181–H182": 2.59}}], "r²SCAN": [{"eV_higher": 0.04, "net_spin_moment_mu_B": 0, "new_bonds_angstrom": {"Si166–N281": 1.62, "Si170–H182": 1.47, "C181–H282": 1.08, "Si194–N281": 1.62}, "broken_bonds_angstrom": {"Si170–C181": 2.63, "C181–H182": 2.6}}, {"eV_higher": 0.09, "net_spin_moment_mu_B": 0, "new_bonds_angstrom": {"Si166–N281": 1.62, "Si175–H282": 1.46, "Si194–N281": 1.62}, "broken_bonds_angstrom": {"Si175–C181": 2.65}}, {"eV_higher": 0.17, "net_spin_moment_mu_B": 0, "new_bonds_angstrom": {"Si166–N281": 1.63, "C181–H282": 1.08, "Si194–N281": 1.62}, "broken_bonds_angstrom": {"Si176–C181": 2.85}}, {"eV_higher": 0.35, "net_spin_moment_mu_B": 0, "new_bonds_angstrom": {"Si166–N281": 1.63, "C181–H282": 1.08, "Si194–N281": 1.62}, "broken_bonds_angstrom": {"Si170–C181": 2.84}}, {"eV_higher": 0.6, "net_spin_moment_mu_B": 0, "new_bonds_angstrom": {"Si166–N281": 1.62, "C181–H282": 1.09, "Si194–N281": 1.62}, "broken_bonds_angstrom": {"Si175–C181": 2.8}}]}}, "charges_tried_and_not_held_with_the_passivant": {"r²SCAN": {"+4": "a hole lay in the stack's own filled states, wholly or in part", "+3": "a hole lay in the stack's own filled states, wholly or in part"}}, "run_times": ["r²SCAN relaxation in our DFT code, 22 runs (279 to 280 atoms): 40 to 1,090 s each on 16 vCPUs (AMD EPYC, Intel Xeon, Intel Xeon 6975P-C).", "search of the defect's forms with the learned potential PET-MAD, 4 runs (279 to 281 atoms): 414 to 726 s each on 16 vCPUs (AMD EPYC, Intel Xeon).", "r²SCAN single point with a search for lower states in our DFT code, 6 runs (279 to 280 atoms): 90 to 302 s each on 16 vCPUs (AMD EPYC, Intel Xeon).", "r²SCAN rough single points on the proposed forms in our DFT code, 10 runs (279 to 281 atoms): 22 to 168 s each on 16 vCPUs (AMD EPYC, AMD EPYC 9755, Intel Xeon, Intel Xeon Platinum 8488C).", "relaxations with a learned potential, and not DFT, 24 runs (279 to 281 atoms): 5 to 29 s each on one shared H100.", "HSE06 relaxation in our DFT code, 6 runs (279 to 280 atoms): 224 to 1,903 s each on 16 vCPUs (AMD EPYC, Intel Xeon).", "HSE06 single point with a search for lower states in our DFT code (280 atoms): 31 s on one H200.", "HSE06 relaxation in our DFT code, 11 runs (279 to 281 atoms): 15 to 35 s each on one H100.", "HSE06 single point with a search for lower states in our DFT code, 10 runs (279 to 281 atoms): 30 to 44 s each on one H100.", "r²SCAN relaxation in our DFT code, 46 runs (280 to 281 atoms): 10 to 27 s each on one H100.", "r²SCAN single point with a search for lower states in our DFT code, 9 runs (281 atoms): 11 to 20 s each on one H100.", "HISS single point with a search for lower states in our DFT code, 9 runs (279 to 281 atoms): 45 to 58 s each on one H100.", "HISS single point with a search for lower states in our DFT code (280 atoms): 70 s on one H200.", "TASK single point with a search for lower states in our DFT code, 9 runs (279 to 281 atoms): 11 to 15 s each on one H100.", "TASK single point with a search for lower states in our DFT code (280 atoms): 89 s on 16 vCPUs (AMD EPYC).", "r²SCAN displacements of hydrogen in our DFT code (281 atoms): 292 s on 16 vCPUs (Intel Xeon 6975P-C)."]}